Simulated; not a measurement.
{"formula": "K2Tl2IrO6", "space_group": "C2/m", "property": "Mössbauer parameters", "of": {"nucleus": "193Ir"}, "method": {"name": "r²SCAN", "program": "dft", "known_error": "These runs use the DFT code's usual PAW data, as the ground state did."}, "notes": ["The hyperfine field rests on the calculated magnetic order, leaves out its orbital and dipolar parts, which can be as large, and isn't given as a value. It has hardly been tested at this nucleus, and may be several times off.", "Spin–orbit coupling is left out, which can move the gradients at and beside Tl and Ir. In our tests it moved some heavy elements' by next to nothing, and Bi's in Bi₂Se₃ by over half.", "The gradients are those of the magnetic state, whose order, uneven filling of the orbitals or slight distortion can give a site a gradient or an asymmetry that the structure's symmetry forbids.", "The gradient at Ir depends on how its open d shell is filled, which spin–orbit coupling, left out here, can change. In our tests on four salts of Fe with nearly degenerate d orbitals, the splittings were mostly 1.6 to 3 times too large.", "The remaining notes are on the crystal's structure and ground state.", "Without a U, r²SCAN can turn an insulating oxide or halide with moments into a metal.", "The magnetic orders were compared without spin–orbit coupling, which is strong on Ir, and can change which is lowest.", "r²SCAN can give a metal moments that are too large, or that the real one lacks, and can choose the wrong order."], "caution": "The crystal's structure or ground state is in some doubt; see the notes after the results.", "structure": {"cell": {"a": 5.912, "b": 9.949, "c": 6.386, "beta": 108.29}, "sites": [["K", "4g", 0, 0.1721, 0], ["Tl", "4h", 0, 0.3363, 0.5], ["Ir", "2c", 0, 0, 0.5], ["O", "4i", 0.2209, 0, 0.3226], ["O", "8j", 0.2021, 0.1446, 0.6777]], "relaxed_in": "r²SCAN", "starting_structure": "a calculated one from the Alexandria database"}, "values": {"sites": {"Ir": {"isomer_shift_mm_per_s": -0.26, "quadrupole_splitting_mm_per_s": 1.91, "Vzz_1e21_V_per_m2": 12.3, "asymmetry": 0.16, "Vzz_axis": "at 54° to its shortest bond (to O)", "contact_hyperfine_field_T": null}}}, "ground_state": {"method": "r²SCAN", "program": "dft", "energy_above_hull_meV_per_atom": 0, "magnetic_order": "ferromagnetic", "kind_of_order_is_decided_in_this_method": false}, "notes_on_the_results": {"notes": ["The parameters are for atoms at rest. Velocities are for the γ ray of 73 keV. The splitting has the sign of eQVzz, for the ground level's tabulated quadrupole moment Q of +751 mb (Stone, IAEA, INDC(NDS)-0833, 2021).", "At Ir, a coarser mesh of k-points changes the quadrupole splitting by 0.18 mm/s.", "At Ir the calculation gives a contact hyperfine field of −28.4 T, counted as positive along the crystal's net spin moment.", "By Löwdin's projections in the DFT code, Ir's d orbitals hold 6.86 electrons, and dxy + dx²−y² − (dxz + dyz)/2 − dz² is +0.01, with z along the axis of Vzz. These counts move charge from anions to cations, so they compare only between sites with like neighbours, and to about 0.03 electron. A positive imbalance makes Vzz more positive, but uneven p orbitals, which aren't counted, often outweigh it.", "The isomer shift is against Ir metal, from the density at the nucleus by a straight line that is fitted to the measured shifts of 7 sites. So few sites make the known error itself unsure, and five of them are complex ions, which we calculated in salts of our own choice.", "The remaining notes are on the crystal's structure and ground state.", "The magnetic order is undecided, since the lowest states are too close to rank with confidence.", "The ground state's Fermi level lies about 0.4 eV below a gap of about 0.3 eV, with 1 hole between them for every 11 atoms."]}, "run_times": {"this_property": ["r²SCAN single point with electric field gradients (11 atoms, 1,089 k-points, spin-polarised): 95 s on 16 vCPUs (Intel Xeon).", "r²SCAN single point with electric field gradients on a coarser k-mesh as a check (11 atoms, 567 k-points, spin-polarised): 3.9 min on 4 vCPUs (Intel Xeon).", "r²SCAN single point (11 atoms, 576 k-points, spin-polarised): 79 s on 16 vCPUs (Intel Xeon).", "Together these used 62 vCPU-minutes."]}}